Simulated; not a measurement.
{"fragment": "RuH2(PF3)4", "formula": "RuP4H2F12", "covered_by": "NH*, 9 in the cell, or 5.7 a nm²", "face": "Ru(0001)", "about": "Part of a network of reactions for the thermal atomic layer deposition of Ru on itself. The slab was cut from the crystal at rev-vdW-DF2's lattice (a = 2.711, c = 4.276 Å), and is 6.4 Å thick, with its lowest 50% of atoms held. In rev-vdW-DF2's tests of this slab with Cl, CO and an adatom, a finer k-mesh than the energies' moved an energy of adsorption by up to 0.01 eV (0.5%), a wider cell (where the site was the same) by 0.01 eV (0.6%), and more held layers by 0.07 eV (3.3%), where the percentages are of those energies' mean size.", "method": "Plane-wave PAW DFT in our DFT code. rev-vdW-DF2 made the structures and vibrations, from starts that learned potentials proposed, and r²SCAN+rVV10, optB88-vdW and RPBE are single points on those structures. optB88-vdW is close kin to rev-vdW-DF2, so their agreement shows little. RPBE has no dispersion, so it binds large fragments too weakly, to the slab and to each other. A star marks what is adsorbed. Energies are electronic, with no zero-point energy unless they say so. PET-MAD ran with D3 dispersion. The slab is Ru100, with its lowest 50 atoms held, in a cell of 1.59 nm² by 27.5 Å, with a dipole correction. Its k-mesh is 2×2 shifted for structures and 3×3 shifted for energies, which are extrapolated from a Gaussian smearing of 0.2 eV. Each energy had a search for lower electronic states. rev-vdW-DF2's also tested for a magnet, and the other methods have spin only where it found one. In a bond or a structure the slab's atoms are marked (s) and the layer's (l), and z is from the slab's highest atom under the layer alone. Atoms count as bonded within 1.22 times the sum of their covalent radii plus 0.1 Å, and hollows of different stacking aren't told apart. Wavenumbers are with the slab held still, so by the reduced mass the stretch of a bond to one of its atoms is too low, by up to about half where that atom is much the lighter. The layer is held still too, so the stretch of a heavy atom's bond to one of its light atoms can be several times too low. The layer's copies are spectators, and whatever the equation names is added to them. Every structure has that same count, which stay whole on the slab but are arranged anew, and its energy is taken against the layer alone, as its own search arranged it, which needn't be the lowest way. What is added can squeeze the spectators into the rest of a small cell, which can cost more than on a wide face at this coverage. Only a metal atom that is added, bare or in a complex, may bond to spectators, and not if one of its ligands is their like. Any other bond to one counts as another species, and so as another step. Whether such a layer would form, or last at a process's temperature, isn't tested here.", "the_layer_alone_in_rev-vdW-DF2": {"copies_by_their_bonds": {"N to 3 Ru": 9}}, "known_errors": ["Against 9 binding energies of H, O and small molecules on Ru, Rh and Ir, derived from measurements, the mean absolute error was 0.33 eV (29% of the mean size) in rev-vdW-DF2, 0.49 (43%) in r²SCAN+rVV10, 0.33 (29%) in optB88-vdW and 0.29 (25%) in RPBE. In rev-vdW-DF2, all of them were too strong. RPBE's error is mostly that of NH₃ and two alkanes, which it binds too weakly or not at all. In rev-vdW-DF2, 7 differences between them of over 0.2 eV (0.61 on average) were 25% off, and 100% had the right sign. So rev-vdW-DF2 missed our pass mark (0.2 eV and 25%, with differences under 50% off and 85% right in sign). Trends between faces are barely tested. No measured case had a halogen, a precursor or a large ligand, or was on Mo or a compound.", "In all 26 whole reactions that were checked against tabulated enthalpies (of metal halides, carbonyls and RuO₄), all four methods put the way from the gaseous precursor to the film too far uphill, by a mean 1.6 to 1.9 eV a molecule (47% to 57% of the mean size). Their spread doesn't show this error, and how it's shared among the steps is unknown.", "That check is of clean faces. Among spectators only two values were checked, water's binding among O on Ru and CO's barrier to burning among O on Rh (with 0.44 of a layer, against the measured 0.5), and the mean absolute error was 0.18 eV (20% of the mean size) in rev-vdW-DF2, 0.33 (37%) in r²SCAN+rVV10, 0.18 (21%) in optB88-vdW and 0.27 (30%) in RPBE. These are too few for a pass.", "A lower arrangement may exist. A fragment that is no step's reactant has seldom had such a start.", "Of 161 random states and tops on covered faces, a search twice as long from another seed found one lower by over 0.1 eV for 29 (18%), by 1.12 eV at most, and only a higher one for 25. It found one for 1 of the 2 that had none.", "In 14 random cases with no spin in the narrower cells, VASP's r²SCAN+rVV10 gave the saddles' heights over their two ends within 0.008 eV of this program's on average (1.0% of their mean size), and 0.04 eV at worst."], "search": "The learned potential PET-MAD relaxed 56 starts, and then 32 changes to the lowest. The starts brought the free molecule down onto the layer or into a hole in it, or took its poses from the clean face, so a lower form may lie behind a barrier. One more had DFT's state on the clean face, held while the spectators settled. Some were set aside, as it broke up (7 starts). Another learned potential relaxed the lowest again. DFT relaxed 6 of the proposed structures.", "reaction": "RuH2(PF3)4(g) → RuH2(PF3)4*", "its_energy_eV": {"covered": {"rev-vdW-DF2": -0.66, "r²SCAN+rVV10": -0.89, "optB88-vdW": -0.9, "RPBE": 0.33, "range": "1.23 eV, 177% of their mean size (0.24 eV without RPBE)", "signs": "differ, but only by RPBE's"}, "clean": {"rev-vdW-DF2": -0.66, "r²SCAN+rVV10": -1.07, "optB88-vdW": -0.89, "RPBE": 0.8}}, "entrance": "PET-MAD pressed the molecule through the layer onto the slab and lifted it off in several ways, and DFT relaxed only the highest point of the lowest one or two, with the height of its centre held and springs that keep its bonds from stretching far, which can raise it. A point whose layer then moved by over 0.8 Å is passed over, so the easiest way in may be lower. It lay 4.3 Å from the slab, and at -0.22 eV against the free molecule in rev-vdW-DF2. So no clear barrier over the gas was seen, but the potential may hide one further in.", "in_rev-vdW-DF2": {"bonded": "it lies clear of the slab", "bonded_on_the_clean_face": "H to 1 Ru", "bonds_to_the_slab_Å": "none, and the nearest contact is 3.28 Å", "own_bonds_Å": {"Ru1–P3": 2.23, "F2–P3": 1.56, "P3–F4": 1.58, "P3–F5": 1.57, "Ru1–P7": 2.27, "F6–P7": 1.58, "P7–F8": 1.58, "P7–F9": 1.58, "Ru1–P11": 2.24, "F10–P11": 1.57, "P11–F12": 1.56, "P11–F13": 1.58, "Ru1–P15": 2.26, "F14–P15": 1.58, "P15–F16": 1.58, "P15–F17": 1.58, "Ru1–H18": 1.66, "Ru1–H19": 1.65}, "bader_charge_e": -0.11, "bader_charges_e": {"Ru1": 0.15, "F2": -0.8, "P3": 2.44, "F4": -0.79, "F5": -0.8, "F6": -0.79, "P7": 2.38, "F8": -0.79, "F9": -0.79, "F10": -0.8, "P11": 2.44, "F12": -0.81, "F13": -0.79, "F14": -0.79, "P15": 2.37, "F16": -0.8, "F17": -0.8}, "work_function_eV": {"the_layer_alone": 3.68, "with_it": 3.84}, "wavenumbers_cm-1": "13 14 19 23 26 31 33 39 43 44 57 69 71 75 77 167 170 184 204 207 210 213 214 217 283 290 290 338 340 350 357 362 368 371 379 481 481 487 510 589 619 692 729 802 807 811 818 819 836 843 847 852 861 866 895 1825 1904", "to_the_nearest_spectators_Å": ["F16–H(l) 2.35", "F17–H(l) 2.38", "F2–H(l) 3.04"], "structure_Å": "Ru1 0.00 0.00 4.66; F2 2.64 1.45 3.39; P3 1.42 1.70 4.34; F4 2.23 2.25 5.58; F5 0.94 3.08 3.76; F6 0.24 1.22 7.75; P7 0.18 -0.12 6.91; F8 -0.94 -0.85 7.74; F9 1.43 -0.83 7.55; F10 -2.13 -2.39 3.73; P11 -0.71 -2.09 4.33; F12 0.15 -3.00 3.38; F13 -0.78 -3.08 5.56; F14 -2.67 1.52 5.97; P15 -1.97 1.11 4.61; F16 -3.23 0.44 3.93; F17 -2.05 2.51 3.90; H18 -0.05 0.04 3.00; H19 1.43 -0.80 4.48; H(l) -3.45 -1.05 2.13; H(l) -0.81 3.50 2.13; H(l) 4.52 3.51 2.20"}, "notes": ["RuH2(PF3)4* is bound differently on the clean face (H to 1 Ru), so the two faces' values are of unlike states."], "doubts": ["Some of these results are doubtful; see the notes after them."], "notes_on_the_results": {"doubts": ["In rev-vdW-DF2 4 of 6 starts of RuH2(PF3)4* didn't stay as they were. The lowest of those became RuH(PF3)3* + PF3* + H*, 2.74 eV below the given state, which may be short-lived.", "On PET-MAD 7 of 56 starts of RuH2(PF3)4* broke up, so it may split where it reaches the slab, as most of those starts put it in a ready hole in the layer. Its state is only the lowest that stayed whole.", "In rev-vdW-DF2 3 of 4 starts of RuH2(PF3)4* on the clean face didn't stay as they were. The lowest of those became RuH(PF3)3* + PF3* + H*, 3.21 eV below the given state, which may be short-lived.", "On PET-MAD 17 of 112 starts of RuH2(PF3)4* on the clean face broke up, so it may split as it lands. Its state is only the lowest that stayed whole."]}, "run_times": ["a search for a fragment's layers with the learned potential PET-MAD (162 atoms): 2,599 s on 16 vCPUs (AMD EPYC).", "anneals by molecular dynamics, and relaxations with a learned potential, and not DFT (118 atoms): 104 s on one shared H100.", "relaxations with a learned potential, and not DFT, 2 runs (118 to 137 atoms): 1 to 4 s each on one shared H100.", "rev-vdW-DF2 relaxation of a slab in our DFT code, 10 runs (118 to 137 atoms): 101 to 1,332 s each on 16 vCPUs (AMD EPYC, Intel Xeon).", "rev-vdW-DF2 single point on a slab in our DFT code, with a search for lower electronic states, 4 runs (118 atoms): 50 to 2,722 s each on 16 vCPUs (AMD EPYC, Intel Xeon).", "a search for a fragment's poses with the learned potential PET-MAD (119 atoms): 2,589 s on 16 vCPUs (AMD EPYC).", "a search for a fragment's poses among spectators with the learned potential PET-MAD (137 atoms): 2,248 s on 16 vCPUs (Intel Xeon).", "a search for spectators' places around a held fragment with the learned potential PET-MAD (137 atoms): 88 s on 16 vCPUs (AMD EPYC).", "r²SCAN+rVV10 single point on a slab in our DFT code, with a search for lower electronic states, 4 runs (118 to 137 atoms): 401 to 761 s each on 16 vCPUs (AMD EPYC, Intel Xeon).", "optB88-vdW single point on a slab in our DFT code, with a search for lower electronic states, 4 runs (118 to 137 atoms): 131 to 171 s each on 16 vCPUs (AMD EPYC).", "RPBE single point on a slab in our DFT code, with a search for lower electronic states, 4 runs (118 to 137 atoms): 74 to 130 s each on 16 vCPUs (AMD EPYC).", "a run of our DFT code that needed more memory, 3 runs (118 to 137 atoms): 247 to 1,021 s each on 16 vCPUs (AMD EPYC, Intel Xeon).", "rev-vdW-DF2 single point on a slab in our DFT code, with a search for lower electronic states, 3 runs (118 to 137 atoms): 516 to 660 s each on 32 vCPUs (AMD EPYC, Intel Xeon).", "rev-vdW-DF2 force constants of an adsorbate by finite differences in our DFT code, 4 runs (137 atoms): 1,197 to 2,242 s each on 16 vCPUs (AMD EPYC, Intel Xeon).", "rev-vdW-DF2 relaxation with a molecule's height held in our DFT code, with the learned potential PET-MAD choosing the steps, 2 runs (137 atoms): 663 to 2,448 s each on 16 vCPUs (AMD EPYC, Intel Xeon)."]}